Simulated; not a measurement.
{"formula": "LaVNiP2", "space_group": "I-4m2", "property": "Bader charges", "method": {"name": "r²SCAN, with Bader's analysis of the density", "program": "our DFT code", "known_error": "In our tests on over 100 crystals, our DFT code's and VASP's mean charges of an element differed by 0.01 e in the median, and by about 0.3 e at most, in perchlorates, where our DFT code's match a calculation with all the electrons."}, "notes": ["A Bader charge is not an oxidation state: in a salt it's usually smaller, and in an alloy it also counts how the atoms share the space.", "Our own script averages the atoms' charges, and gives any maximum of the density on a bond between two like atoms of a non-metal or metalloid to those atoms.", "Electrons between the atoms, as in an electride, count as an atom's unless the density has a maximum there.", "The remaining notes are on the crystal's structure and ground state.", "r²SCAN can give a metal moments that are too large, or that the real one lacks, and can choose the wrong order."], "values": {"mean_charges_e": {"La": 1.55, "V": 1.11, "Ni": -0.07, "P": -1.29}, "mean_basin_volumes_Å3": {"La": 21.8, "V": 10.4, "Ni": 12.8, "P": 21.0}}, "structure": {"cell": {"a": 3.852, "c": 11.727}, "sites": [["La", "2a", 0, 0, 0], ["V", "2c", 0, 0.5, 0.25], ["Ni", "2d", 0, 0.5, 0.75], ["P", "4e", 0, 0, 0.3592]], "relaxed_in": "r²SCAN", "starting_structure": "a calculated one from the Alexandria database"}, "ground_state": {"method": "r²SCAN", "program": "our DFT code", "energy_above_hull_meV_per_atom": 103, "magnetic_order": "ferromagnetic"}, "run_times": {"this_property": ["Our DFT code, r²SCAN single point with Bader charges (5 atoms, 1,568 k-points, spin-polarised): 1.9 min on 4 vCPUs (Intel Xeon)."]}}